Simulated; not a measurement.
{"formula": "Zn6Sb", "space_group": "P4/mmm", "property": "relaxed structure and formation energy", "method": {"name": "r²SCAN", "program": "dft", "known_error": "On alloys and other crystals with few anions or none in our tests, it missed measured formation enthalpies by 0.05 eV per atom and volumes by 1.5% on average. Its competing phases and elements may have used any of our builds. Put on one zero, their energies agreed within 0.13 meV per atom in nine of ten, but about one magnetic run in fifty ended in another state."}, "notes": ["A learned potential took the relaxation's first steps, and DFT finished it. No distortion of lower symmetry was looked for, except any that an order of spins or orbitals brings, so the crystal may be unstable against one.", "The values with spin–orbit coupling rest on a further run, with no atom moved. All the others leave it out.", "The hull is built from a list of measured and predicted phases of these elements, in the same method. Most of those were relaxed by a learned potential and then loosely by DFT, which in a few left the potential's cell as it was.", "The states at the Fermi level are averaged over about 0.1 eV.", "A label such as Zn1 counts that element's sites, in the structure's order.", "The formation energy is relative to hcp Zn and rhombohedral Sb.", "Our list of phases has no other structure of this formula, so none was compared."], "caution": "Some of these results are doubtful; see the notes after them.", "values": {"formation_energy_eV_per_atom": 0.072, "energy_above_hull_meV_per_atom": 93, "cohesive_energy_eV_per_atom": 1.55, "band_gap_eV": 0.0, "states_at_fermi_level_per_eV_per_atom": 0.32, "unenhanced_sommerfeld_coefficient_mJ_per_K2_per_mol_of_atoms": 0.75, "density_g_per_cm3": 7.03, "volume_Å3_per_atom": 17.34, "magnetic_order": "none", "formation_energy_with_spin_orbit_eV_per_atom": 0.072, "band_gap_with_spin_orbit_eV": 0.0, "states_at_fermi_level_with_spin_orbit_per_eV_per_atom": 0.32, "dimensions_of_bonding": 3, "is_polar": false, "nearest_neighbours_Å": {"Zn–Zn": 2.69, "Zn–Sb": 2.83}, "neighbours": {"Zn1": "12 Zn (8 at 2.69 and 4 at 2.82 Å) [cuboctahedron]", "Zn2": "12 Zn (8 at 2.69 and 4 at 2.82 Å) [cuboctahedron]", "Zn3": "8 Zn (4 at 2.69 and 4 at 2.82 Å) and 2 Sb at 2.83 Å", "Sb": "8 Zn at 2.83 Å [distorted cube]"}, "shortest_distances_of_other_pairs_Å": {"Sb–Sb": 3.99}, "lowest_mixture_of_other_formulas": [{"formula": "Zn", "share_of_atoms": 0.786}, {"formula": "ZnSb2", "space_group": "P2_1/c", "share_of_atoms": 0.214, "formation_energy_eV_per_atom": -0.097, "structure_is_by_analogy": true}], "energy_above_that_mixture_meV_per_atom": 93}, "structure": {"cell": {"a": 3.991, "c": 7.62}, "sites": [["Zn", "1a", 0, 0, 0], ["Zn", "1c", 0.5, 0.5, 0], ["Zn", "4i", 0, 0.5, 0.236], ["Sb", "1b", 0, 0, 0.5]], "relaxed_in": "r²SCAN", "before_relaxation": {"source": "a calculated one from the Alexandria database", "space_group": "P4/mmm", "cell": {"a": 3.992, "c": 7.947}, "sites": [["Zn", "1a", 0, 0, 0], ["Zn", "1c", 0.5, 0.5, 0], ["Zn", "4i", 0, 0.5, 0.2374], ["Sb", "1b", 0, 0, 0.5]]}}, "notes_on_the_results": {"notes": ["In a separate calculation of its elastic constants at 0 K, a strain lowered the structure's energy, so it came out mechanically unstable. These values are for it undistorted.", "No lower state came from starting with parallel spins."]}, "run_times": {"relaxation_and_ground_state": ["The learned potential PET-MAD, first guess at the structure, which DFT may not use (7 atoms): 14 s on 4 vCPUs (AMD EPYC).", "r²SCAN single point, 5 runs (7 atoms): from 7 s (294 k-points, light settings) to 12 s (810 k-points) on 4 vCPUs (AMD EPYC), summing to 44 s.", "r²SCAN relaxation (7 atoms, 294 k-points, 5 steps): 12 s on 4 vCPUs (AMD EPYC).", "r²SCAN relaxation (7 atoms, 810 k-points, 8 steps): 10 s on 16 vCPUs (AMD EPYC).", "r²SCAN single point with band energies (7 atoms, 384 k-points, bands at 186 k-points): 14 s on 4 vCPUs (AMD EPYC).", "r²SCAN single point with density of states (7 atoms, 144 k-points, 1,152-point k-mesh for the density of states): 12 s on 4 vCPUs (AMD EPYC).", "r²SCAN+SOC single point with density of states (7 atoms, 144 k-points, 1,152-point k-mesh for the density of states): 12 s on 16 vCPUs (AMD EPYC).", "Together these used 12 vCPU-minutes."]}}